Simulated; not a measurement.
{"material": "amorphous C₆₅Si₃₅ at 2.189 g/cm³", "family": "covalent amorphous films", "design": {"base": "C", "second": "Si", "second_percent": 35, "third": null, "third_percent": 0, "fourth": null, "fourth_percent": 0, "packing": 80}, "nominal_atomic_percent": {"C": 65.0, "Si": 35.0}, "method": "One cell of this glass, which learned potentials quenched from the melt and DFT then relaxed. One cell's values scatter about the glass's. Springs hindered gas molecules from forming while it was hot, and where there is Si they also hinder any O from bonding to C or H. The density is an input. So fast a quench leaves far more dangling bonds than a real film has, and the composition may really crystallise or unmix. VASP then calculated the cells in r²SCAN+rVV10 at one k-point, without spin. A cell counts as relaxed if no force is over 0.15 eV/Å. A learned potential proposes how the ions follow a strain or a field, and directions in which it slides are pinned. That can leave one cell's modulus a fifth too high. The moduli are Voigt's averages, an upper bound. Neighbours are counted within 0.4 Å of the sum of their covalent radii but not across four-membered rings, and their means are over the atoms other than hydrogen. The mean bond length averages each kind of bond's median, and leaves out bonds to hydrogen. The formation energy is from the elements' crystals and molecules, whose runs had their own cutoff and k-meshes, with no correction. The electrons' responses are plain r²SCAN's. The spectrum is of independent electrons on a finer mesh, with the empty bands raised by HSE06's shift. The index is at 633 nm, from ε∞ in a finite field, with that spectrum's dispersion. A defect's absorption can pull a cell's index below √ε∞.", "check_against_measurements": {"summary": "Against measurements on deposited films, at their measured densities, this method's mean error, and its root-mean-square error in a change, were: Young's modulus 15% high and 31% (9 cases, and 4 with no value); index 31% high and 76% (10 cases, and 7 with no value); dielectric constant κ 4% low and 23% (13 cases, and 1 with no value). Over amorphous materials of all sorts, they were 1% high and 2% for 50 bond lengths, and 1% high and 13% for 53 coordination numbers. The index did no better than predicting no change. No formation energy or thermal conductivity was compared.", "properties": {"Young's modulus": {"bar": "missed, with an error in a change of 31%, against a bar of 22% and 143% for predicting no change", "least_change_taken_as_resolved": "37%"}, "dielectric constant κ": {"bar": "missed, with an error in a change of 23%, against a bar of 15% and 40% for predicting no change", "least_change_taken_as_resolved": "27%"}, "mean bond length": {"bar": "missed, with an error in a change of 2.7% among films, against a bar of 2% and 22% for predicting no change", "least_change_taken_as_resolved": "4%"}, "mean coordination number": {"bar": "missed, with an error in a change of 13% (15% among films), against a bar of 10% and 69% for predicting no change", "least_change_taken_as_resolved": "17%"}}, "failed": {"refractive index": "an error in a change of 76%, against a bar of 3.5% and 18% for predicting no change"}}, "atoms_in_the_cell": {"C": 65, "Si": 35}, "density_g_per_cm3": 2.189, "youngs_modulus_gpa": 171.362, "mean_coordination": 3.42, "mean_bond_length_angstrom": 1.818, "formation_energy_ev_per_atom": 0.467, "pressure_gpa": -5.547, "bulk_modulus_gpa": 94.948, "shear_modulus_gpa": 71.448, "failures": [], "structure_from_the_learned_potential": {"cubic_cell_side_angstrom": 11.019, "positions_angstrom": {"C": [[3.003, 3.195, 5.153], [0.203, 6.288, 10.823], [3.332, 8.451, 7.099], [8.245, 4.205, 10.26], [3.834, 2.212, 4.742], [8.695, 3.99, 5.52], [7.389, 7.901, 6.926], [6.511, 4.778, 1.486], [4.646, 4.85, 10.636], [10.788, 2.859, 5.897], [1.848, 3.437, 0.114], [9.151, 0.128, 5.374], [1.768, 8.822, 9.598], [8.643, 3.983, 0.597], [8.439, 4.101, 6.906], [6.946, 8.816, 0.415], [0.355, 2.071, 8.249], [1.315, 2.042, 2.726], [4.862, 10.804, 10.525], [4.054, 0.942, 10.511], [4.287, 1.25, 4.028], [9.632, 3.39, 3.485], [5.193, 5.191, 8.275], [1.513, 5.124, 3.161], [8.822, 10.99, 6.658], [8.227, 7.84, 5.905], [10.897, 1.899, 9.603], [0.184, 7.763, 7.513], [2.193, 5.601, 6.745], [5.014, 5.453, 6.799], [7.731, 8.321, 1.345], [1.955, 7.662, 2.016], [9.844, 3.385, 4.97], [3.915, 1.762, 0.713], [2.598, 8.75, 1.557], [0.578, 5.275, 2.211], [10.074, 2.876, 10.164], [8.406, 4.027, 3.159], [1.135, 0.379, 0.116], [6.493, 4.753, 4.74], [4.087, 3.695, 2.489], [6.044, 4.842, 0.044], [8.46, 8.009, 2.442], [4.221, 5.113, 9.293], [6.483, 8.016, 7.857], [9.946, 3.275, 0.569], [7.179, 4.653, 7.234], [3.179, 1.264, 9.363], [2.839, 0.313, 8.425], [10.0, 8.078, 2.406], [8.4, 10.67, 7.808], [4.136, 6.169, 4.035], [9.207, 3.613, 9.326], [9.374, 3.559, 7.872], [0.092, 0.613, 10.284], [6.963, 4.69, 9.933], [1.735, 7.936, 4.775], [7.846, 4.31, 1.761], [10.526, 2.9, 7.323], [6.268, 4.98, 6.173], [8.154, 10.197, 9.045], [1.313, 0.971, 3.913], [4.931, 9.785, 9.55], [6.53, 4.84, 8.552], [7.784, 4.336, 4.455]], "Si": [[10.02, 7.795, 6.093], [3.333, 9.521, 8.648], [3.526, 5.054, 5.736], [2.027, 2.915, 9.293], [2.403, 3.546, 3.329], [2.431, 6.694, 3.538], [10.635, 10.929, 4.196], [5.077, 7.816, 4.368], [2.411, 5.197, 8.509], [1.76, 7.312, 6.579], [6.628, 9.101, 9.45], [4.952, 7.499, 6.821], [9.421, 0.308, 2.168], [5.843, 10.242, 1.04], [1.358, 1.946, 5.528], [0.238, 6.963, 1.498], [7.493, 8.293, 4.136], [4.092, 9.415, 2.465], [2.01, 1.757, 0.992], [0.393, 9.424, 8.391], [4.872, 1.979, 2.327], [1.287, 0.576, 7.457], [11.008, 8.546, 4.137], [3.128, 9.103, 5.332], [0.41, 4.592, 0.49], [3.639, 3.733, 0.666], [10.322, 9.456, 1.107], [9.816, 10.118, 9.92], [5.313, 4.957, 3.144], [10.478, 2.404, 2.205], [1.049, 6.983, 9.4], [2.981, 10.933, 3.943], [7.899, 10.651, 4.073], [7.033, 0.848, 2.296], [1.508, 9.567, 0.282]]}}, "structure_relaxed_by_dft": {"cubic_cell_side_angstrom": 11.019, "positions_angstrom": {"C": [[2.992, 3.176, 5.162], [0.16, 6.287, 10.822], [3.368, 8.433, 7.098], [8.228, 4.195, 10.247], [3.845, 2.19, 4.748], [8.684, 4.007, 5.518], [7.374, 7.867, 6.92], [6.506, 4.81, 1.478], [4.621, 4.897, 10.636], [10.798, 2.894, 5.878], [1.863, 3.446, 0.113], [9.181, 0.103, 5.424], [1.751, 8.801, 9.575], [8.635, 3.981, 0.587], [8.421, 4.091, 6.904], [6.989, 8.82, 0.418], [0.284, 2.019, 8.22], [1.321, 2.051, 2.716], [4.872, 10.814, 10.516], [4.067, 0.949, 10.495], [4.33, 1.252, 4.018], [9.652, 3.458, 3.477], [5.165, 5.187, 8.267], [1.494, 5.134, 3.217], [8.86, 10.988, 6.711], [8.215, 7.756, 5.887], [10.904, 1.909, 9.593], [0.193, 7.734, 7.53], [2.151, 5.578, 6.73], [5.002, 5.436, 6.792], [7.719, 8.275, 1.376], [1.94, 7.674, 2.024], [9.853, 3.424, 4.962], [3.951, 1.792, 0.69], [2.6, 8.754, 1.534], [0.583, 5.271, 2.219], [10.087, 2.903, 10.158], [8.407, 4.055, 3.15], [1.178, 0.374, 0.09], [6.477, 4.749, 4.734], [4.078, 3.704, 2.492], [6.031, 4.874, 0.029], [8.453, 7.953, 2.476], [4.184, 5.145, 9.287], [6.498, 8.0, 7.88], [9.942, 3.273, 0.557], [7.147, 4.624, 7.237], [3.187, 1.263, 9.352], [2.841, 0.307, 8.407], [9.992, 8.12, 2.417], [8.377, 10.679, 7.849], [4.115, 6.182, 4.045], [9.195, 3.611, 9.321], [9.36, 3.557, 7.865], [0.097, 0.627, 10.292], [6.943, 4.691, 9.924], [1.741, 7.975, 4.784], [7.84, 4.329, 1.751], [10.514, 2.898, 7.315], [6.244, 4.952, 6.168], [8.143, 10.204, 9.085], [1.331, 0.966, 3.892], [4.926, 9.766, 9.561], [6.501, 4.821, 8.544], [7.772, 4.346, 4.451]], "Si": [[10.012, 7.591, 6.08], [3.327, 9.513, 8.659], [3.513, 5.047, 5.725], [2.08, 2.909, 9.313], [2.396, 3.552, 3.325], [2.4, 6.717, 3.552], [10.674, 10.909, 4.241], [5.056, 7.863, 4.335], [2.369, 5.189, 8.497], [1.791, 7.317, 6.588], [6.62, 9.076, 9.492], [4.991, 7.468, 6.821], [9.43, 0.365, 2.226], [5.882, 10.283, 1.04], [1.369, 1.927, 5.518], [0.223, 6.963, 1.51], [7.5, 8.279, 4.146], [4.117, 9.399, 2.397], [2.04, 1.76, 0.979], [0.381, 9.413, 8.372], [4.884, 2.008, 2.31], [1.281, 0.554, 7.436], [10.986, 8.546, 4.178], [3.209, 9.099, 5.327], [0.419, 4.601, 0.491], [3.654, 3.74, 0.658], [10.329, 9.528, 1.144], [9.847, 10.138, 9.914], [5.288, 4.98, 3.137], [10.507, 2.458, 2.212], [0.99, 6.983, 9.368], [2.994, 10.934, 3.93], [7.934, 10.63, 4.09], [7.056, 0.877, 2.322], [1.506, 9.562, 0.264]]}}, "run_times": ["melt and quenches on learned NEPs in LAMMPS, and an anneal on PET-MAD-S 1.6, 6 runs (100 atoms): 4,843 to 5,359 s each on 4 vCPUs (AMD EPYC).", "r²SCAN+rVV10 relaxation in VASP, 5 runs (100 atoms): 256 to 1,002 s each on 16 vCPUs (AMD EPYC, Intel Xeon).", "a step, with no result, 3 runs: 39 to 89 s each on 16 vCPUs (AMD EPYC, Intel Xeon).", "r²SCAN+rVV10 elastic constants in VASP, 5 runs (100 atoms): 519 to 1,454 s each on 16 vCPUs (AMD EPYC, Intel Xeon).", "HSE06 levels in VASP, 3 runs (100 atoms): 67 to 520 s each on 16 vCPUs (AMD EPYC, Intel Xeon).", "r²SCAN optical spectrum in VASP, 3 runs (100 atoms): 473 to 484 s each on 16 vCPUs (AMD EPYC, Intel Xeon)."]}